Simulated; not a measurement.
{"reaction": "BH3(py) → BH3 + pyridine", "what": "Loss of py from trihydrido(pyridine)boron as a neutral molecule, in the gas", "ligands": {"py": "pyridine"}, "about": "Each species is calculated as one uncharged molecule in vacuum, in its lowest form found, whatever its form in a real solid, liquid or vapour. Molecules are chosen to fill series, and some have never been made.", "series": ["Loss of py from MH3(py) as a neutral molecule, in the gas", "Loss of L from BH3L as a neutral molecule, in the gas", "Loss of py from B(py)Z3 as a neutral molecule, in the gas"], "method": {"program": "The DFT code, in Gaussian basis sets, with all electrons and scalar relativity (X2C).", "structures": "Shapes, conformers and spins were searched with the learned potential OrbMol-v2. The lowest few of each spin were then relaxed in PBE0-D3(BJ), which also gave the harmonic vibrations. That used x2c-TZVPPall on C and H, and the energies' basis on other atoms.", "energies": "Single points on those structures, each with a search for lower electronic states, in x2c-TZVPPall (quadruple zeta from K on) with added diffuse functions, and with no counterpoise correction. Open shells are unrestricted, and so is a singlet where that lowers it. Each species has the spin that is lowest in ωB97M-V, which is the main method. ωB97M(2) is a double hybrid.", "CCSD(T)": "On restricted Hartree–Fock orbitals, in x2c-TZVPPall, plus MP2's change on going to x2c-QZVPPall with added diffuse functions. Hf to Hg instead have cc-pwCVTZ-PP and cc-pwCVQZ-PP, with core potentials. The valence is correlated, with any shells just under it, and the rest is frozen. It isn't extrapolated to a complete basis.", "thermal_terms": "An ideal gas at 1 bar, of rigid rotors with PBE0-D3(BJ)'s unscaled harmonic vibrations. The entropy of modes under about 100 cm⁻¹ is damped by Grimme's formula. Only one conformer counts, so entropies and free energies of floppy molecules are rough. All the methods share these terms, and the spin–orbit shift.", "charges_and_bond_orders": "Intrinsic charges and spin populations come from the DFT code's own form of intrinsic atomic orbitals, and bond orders are Wiberg–Mayer indices in similar orbitals.", "spin_orbit_coupling": "Only degenerate radicals' first-order lowering is counted, from their PBE0 orbitals, or for a free atom from the DFT code's built-in PBE atom."}, "check_against_measurements": "On 25 measured binding enthalpies of neutral ligands (mostly CO on transition metals, and amines and ethers on group 13), ωB97M-V is off by a mean of 13 kJ/mol (12%), and misses the marks that were set beforehand. Its changes between like molecules are 52% off, and 23 of the 27 clear ones have the right sign. The other methods' mean errors are PBE0-D3(BJ) 14% (a miss), r²SCAN-D4 17% (a miss), ωB97M(2) 27% (a miss), CCSD(T) 9.9% on 18. CCSD(T)'s leaves out 2 cases with a free Cu atom or opposed spins, withheld by a rule made after this check showed that such values can be far off.", "check_of_the_search": "Of 139 random reactions that were searched again, with 2.5 times the effort and other random starts, 0 of 263 species and 2 of 32 saddles came out over 4 kJ/mol lower. The largest fall in a barrier was 41 kJ/mol (13%). The reaction enthalpies moved by a mean of 0.1 kJ/mol (0.04%). That leaves out 1 whose repeat hadn't ended.", "products_less_reactants": {"enthalpy_at_298_K_kJ_per_mol": {"ωB97M-V": 136.6, "PBE0-D3(BJ)": 152.2, "r²SCAN-D4": 150.8, "ωB97M(2)": 138.4, "CCSD(T)": 134.0}, "agreement": "The 5 values agree on its sign. They span 18 kJ/mol, or 13% of ωB97M-V's.", "its_parts_kJ_per_mol": {"ωB97M-V electronic energy": 149.2, "spin–orbit shift": 0.0, "PBE0-D3(BJ) zero-point energy": -17.0, "heating to 298 K": 4.4}, "PBE0-D3(BJ)_entropy_at_298_K_J_per_mol_K": 145, "ωB97M-V_Gibbs_energy_at_1_bar_kJ_per_mol": {"298 K": 93, "500 K": 63, "700 K": 33}, "D3(BJ)_dispersion's_part_of_PBE0's_value_kJ_per_mol": 7.6}, "the_broken_bond_in_PBE0-D3(BJ)": {"ligand": "py", "distances_Å": {"B–N": 1.596}, "bond_order": 0.77, "relaxed_force_constant_N_per_m": 226, "ligand's_intrinsic_charge_e": 0.44, "ligand's_Bader_charge_e": 0.02, "electronic_energy_to_part_the_unrelaxed_fragments_kJ_per_mol": 230, "their_relaxation_afterwards_kJ_per_mol": {"the rest": -63, "the ligand": -2}}, "ceilings_on_the_rate": {"method": "A rough ceiling, as no path was searched: the equilibrium constant, times the rate at which the two products would rejoin if every collision of hard spheres 5 Å across did so, and at most kT/h. A barrier to rejoining, a change of spin or the need to line up makes the real rate lower, perhaps by powers of ten. It's the forward rate alone, in the high-pressure limit, so a small molecule at a reactor's pressure can be far slower, and a surface far faster. The rates aren't checked against measurements, and an error of 10 kJ/mol changes one 8-fold at 300 °C. The methods share their entropies, whose error can be tenfold too, and isn't in the spread.", "200 °C": {"log10_of_the_rate_per_s": {"ωB97M-V": 2.6, "PBE0-D3(BJ)": 0.9, "r²SCAN-D4": 1.1, "ωB97M(2)": 2.4, "CCSD(T)": 2.9}, "spread_across_methods_in_powers_of_ten": 2.0, "in_ωB97M-V": {"set_by": "the products' parting", "ΔH_kJ_per_mol": 136, "log10_of_the_prefactor_of_exp(−ΔH/RT)_per_s": 17.7}}, "300 °C": {"log10_of_the_rate_per_s": {"ωB97M-V": 5.3, "PBE0-D3(BJ)": 3.8, "r²SCAN-D4": 4.0, "ωB97M(2)": 5.1, "CCSD(T)": 5.5}, "spread_across_methods_in_powers_of_ten": 1.7, "in_ωB97M-V": {"set_by": "the products' parting", "ΔH_kJ_per_mol": 136, "log10_of_the_prefactor_of_exp(−ΔH/RT)_per_s": 17.6}}, "400 °C": {"log10_of_the_rate_per_s": {"ωB97M-V": 7.1, "PBE0-D3(BJ)": 5.9, "r²SCAN-D4": 6.0, "ωB97M(2)": 7.0, "CCSD(T)": 7.3}, "spread_across_methods_in_powers_of_ten": 1.4, "in_ωB97M-V": {"set_by": "the products' parting", "ΔH_kJ_per_mol": 135, "log10_of_the_prefactor_of_exp(−ΔH/RT)_per_s": 17.6}}}, "species": [{"species": "BH3(py)", "name": "trihydrido(pyridine)boron", "formula": "C5H8BN", "spin": "singlet", "starts_relaxed": {"by the learned potential": 32, "by DFT, until clearly higher": 1}, "in_PBE0-D3(BJ)": {"bonds_to_the_centre": [{"ligand": "H", "count": 3, "distances_Å": {"B–H": 1.215}, "bond_order": 0.95, "relaxed_force_constant_N_per_m": 324, "ligand's_intrinsic_charge_e": 0.0}, {"ligand": "py", "count": 1, "distances_Å": {"B–N": 1.596}, "bond_order": 0.77, "relaxed_force_constant_N_per_m": 226, "ligand's_intrinsic_charge_e": 0.44}], "angles_degrees": {"H–B–H": [112, 114], "H–B–N": [105, 106, 107]}, "centre's_charge_e": {"intrinsic": -0.42, "Bader": 1.84}, "dipole_moment_D": 6.5, "highest_filled_level_eV": -7.32, "orbital_gap_eV": 5.35, "zero_point_energy_kJ_per_mol": 319.9, "entropy_at_298_K_J_per_mol_K": 325, "strongest_harmonic_infrared_bands_[cm⁻¹,km/mol]": [[773, 42], [1192, 91], [2426, 88], [2476, 187], [2501, 183]], "atoms_Å": "B 0.000 0.000 0.000; H -0.193 1.191 -0.142; H -0.286 -0.626 -0.997; H -0.514 -0.430 1.009; C 2.380 -0.219 -0.873; C 3.751 -0.303 -0.753; C 4.315 -0.327 0.513; C 3.478 -0.264 1.613; C 2.115 -0.180 1.415; N 1.577 -0.155 0.193; H 1.875 -0.202 -1.829; H 4.362 -0.353 -1.644; H 5.388 -0.398 0.638; H 3.868 -0.284 2.622; H 1.405 -0.133 2.228"}}, {"species": "BH3", "name": "borane", "formula": "H3B", "spin": "singlet", "starts_relaxed": {"by the learned potential": 16, "by DFT, until clearly higher": 3}, "in_PBE0-D3(BJ)": {"bonds_to_the_centre": [{"ligand": "H", "count": 3, "distances_Å": {"B–H": 1.193}, "bond_order": 1.0, "relaxed_force_constant_N_per_m": 381, "ligand's_intrinsic_charge_e": 0.03}], "angles_degrees": {"H–B–H": [120]}, "centre's_charge_e": {"intrinsic": -0.08, "Bader": 1.89}, "dipole_moment_D": 0.0, "highest_filled_level_eV": -9.92, "orbital_gap_eV": 7.94, "zero_point_energy_kJ_per_mol": 68.6, "entropy_at_298_K_J_per_mol_K": 188, "strongest_harmonic_infrared_bands_[cm⁻¹,km/mol]": [[1148, 78], [1192, 23], [2695, 246]], "atoms_Å": "B 0.000 0.000 0.000; H 0.316 -0.720 -0.897; H -0.012 1.182 -0.160; H -0.305 -0.462 1.056"}}, {"species": "pyridine", "name": "pyridine", "formula": "C5H5N", "smiles": "c1ccncc1", "spin": "singlet"}], "run_times": ["search over shapes, conformers and spins, with the learned potential OrbMol-v2, 3 runs (4 to 15 atoms): 12 to 60 s each on 4 vCPUs (AMD EPYC, Intel Xeon).", "PBE0-D3(BJ) relaxations and vibrations, in the DFT code, 3 runs (4 to 15 atoms): 7 to 86 s each on 4 vCPUs (AMD EPYC).", "single points in four functionals, with PBE0's charges and bond orders, in the DFT code, 3 runs (4 to 15 atoms): 12 to 123 s each on 4 vCPUs (AMD EPYC).", "CCSD(T) in a triple-zeta basis, and MP2 in a quadruple-zeta one, in the DFT code, 2 runs (11 to 15 atoms): 17 to 87 s each on 16 vCPUs (AMD EPYC).", "CCSD(T) in a triple-zeta basis, and MP2 in a quadruple-zeta one, in the DFT code (4 atoms): 3 s on 4 vCPUs (AMD EPYC).", "PBE0-D3(BJ) single points of the two unrelaxed fragments, in the DFT code (11 atoms): 8 s on 4 vCPUs (AMD EPYC)."]}